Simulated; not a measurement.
{"formula": "Sr2Ir3PtSi4", "space_group": "P-4m2", "property": "plasma frequency and Fermi velocity", "method": {"name": "r²SCAN", "program": "The DFT code and BoltzTraP2 26.3.1", "known_error": "In our tests on 28 metals, its plasma frequencies missed the measured ones by 13% in the median and were mostly too high, most of all in the magnets Fe and FeSn, at 1.7 and 2.6 times the measured."}, "notes": ["BoltzTraP2 interpolated the bands from 288 irreducible k-points. The sums over the Fermi surface are at 300 K, without spin–orbit coupling. The plasma frequency is Drude's, unscreened. All electrons are taken to have one mean free path λ, which isn't calculated. Correlations that make electrons heavier are left out."], "values": {"plasma_frequency_eV": 3.83, "rms_fermi_velocity_1e5_m_per_s": 4.33, "resistivity_times_mean_free_path_1e-16_ohm_m2": 16.4, "lowest_plasma_frequency_eV": 2.11, "highest_plasma_frequency_eV": 4.45, "resistivity_times_mean_free_path_along_best_axis_1e-16_ohm_m2": 12.6, "resistivity_times_mean_free_path_along_worst_axis_1e-16_ohm_m2": 42.4}, "structure": {"cell": {"a": 4.157, "c": 10.254}, "sites": [["Sr", "2g", 0, 0.5, 0.2545], ["Ir", "1a", 0, 0, 0], ["Ir", "2g", 0, 0.5, 0.6234], ["Pt", "1b", 0.5, 0.5, 0], ["Si", "1c", 0.5, 0.5, 0.5], ["Si", "1d", 0, 0, 0.5], ["Si", "2g", 0, 0.5, 0.8696]], "relaxed_in": "r²SCAN", "starting_structure": "a calculated one from the Alexandria database"}, "ground_state": {"method": "r²SCAN", "program": "dft", "energy_above_hull_meV_per_atom": 98, "magnetic_order": "none"}, "notes_on_the_results": {"notes": ["The plasma frequency is 4.45 eV in the ab plane and 2.11 along c, with a root mean square of 3.83. On their own k-mesh, these sums have 0.53 states per eV and atom at the Fermi level.", "The resistivity times λ is 12.6 × 10⁻¹⁶ Ω m² in the ab plane and 42.4 along c, with a harmonic mean of 16.4.", "The remaining notes are on the crystal's structure and ground state.", "Spin–orbit coupling takes the ground state's density of states at the Fermi level from 0.53 to 0.41 per eV per atom."]}, "run_times": {"this_property": ["r²SCAN single point with band energies (10 atoms, 256 k-points, bands at 50 k-points): 21 s on 4 vCPUs (AMD EPYC).", "r²SCAN single point with band energies, 4 runs (10 atoms, 256 k-points): from 11 s (bands at 126 k-points) to 28 s (bands at 320 k-points) on 16 vCPUs, summing to 81 s.", "BoltzTraP2, band interpolation and Boltzmann transport, 3 runs (10 atoms, 8 bands): from 3 s (50 irreducible k-points) to 5 s (288 irreducible k-points) on 4 vCPUs (AMD EPYC), summing to 12 s.", "Together these used 24 vCPU-minutes."]}}